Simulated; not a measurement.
{"formula": "La2Mg2Zn15", "space_group": "R-3m", "property": "relaxed structure and formation energy", "method": {"name": "r²SCAN", "program": "dft", "known_error": "On alloys and other crystals with few anions or none in our tests, it missed measured formation enthalpies by 0.05 eV per atom and volumes by 1.5% on average. Its competing phases and elements may have used any of our builds. Put on one zero, their energies agreed within 0.13 meV per atom in nine of ten, but about one magnetic run in fifty ended in another state."}, "notes": ["A learned potential took the relaxation's first steps, and DFT finished it. No distortion of lower symmetry was looked for, except any that an order of spins or orbitals brings, so the crystal may be unstable against one.", "The hull is built from a list of measured and predicted phases of these elements, in the same method. Most of those were relaxed by a learned potential and then loosely by DFT, which in a few left the potential's cell as it was.", "The states at the Fermi level are averaged over about 0.1 eV.", "A label such as Zn1 counts that element's sites, in the structure's order.", "The formation energy is relative to double hcp La, hcp Mg and hcp Zn.", "Our list of phases has no other structure of this formula, so none was compared."], "values": {"formation_energy_eV_per_atom": -0.288, "energy_above_hull_meV_per_atom": 2, "cohesive_energy_eV_per_atom": 2.04, "band_gap_eV": 0.0, "states_at_fermi_level_per_eV_per_atom": 0.23, "unenhanced_sommerfeld_coefficient_mJ_per_K2_per_mol_of_atoms": 0.54, "density_g_per_cm3": 6.77, "volume_Å3_per_atom": 16.88, "magnetic_order": "none", "dimensions_of_bonding": 3, "is_polar": false, "nearest_neighbours_Å": {"Zn–Zn": 2.6, "Mg–Mg": 2.75, "La–Mg": 3.19}, "neighbours": {"La": "1 Mg at 3.19 Å and 18 Zn at 3.23 to 3.52 Å", "Mg": "1 Mg at 2.75 Å, 12 Zn (3 at 2.77, 3 at 2.88 and 6 at 2.98 Å) and 1 La at 3.19 Å", "Zn1": "8 Zn (4 at 2.61 and 4 at 2.67 Å), 2 Mg at 2.77 Å and 2 La at 3.52 Å [icosahedron]", "Zn2": "8 Zn at 2.61 to 2.81 Å, 2 Mg at 2.98 Å and 2 La at 3.26 Å [distorted icosahedron]", "Zn3": "8 Zn at 2.60 to 2.81 Å, 1 Mg at 2.88 Å and 3 La (1 at 3.23 and 2 at 3.45 Å) [distorted icosahedron]"}, "lowest_mixture_of_other_formulas": [{"formula": "La2MgZn16", "space_group": "R3m", "share_of_atoms": 0.625, "formation_energy_eV_per_atom": -0.296, "structure_is_by_analogy": true}, {"formula": "LaMgZn5", "space_group": "Pnma", "share_of_atoms": 0.276, "formation_energy_eV_per_atom": -0.319, "structure_is_by_analogy": true}, {"formula": "MgZn2", "space_group": "P6_3/mmc", "share_of_atoms": 0.099, "formation_energy_eV_per_atom": -0.165, "structure_is_from": "the Materials Project"}], "energy_above_that_mixture_meV_per_atom": 2}, "structure": {"cell": {"a": 9.121, "c": 13.357}, "sites": [["La", "6c", 0, 0, 0.3416], ["Mg", "6c", 0, 0, 0.1031], ["Zn", "9d", 0.5, 0, 0.5], ["Zn", "18f", 0.2898, 0, 0], ["Zn", "18h", 0.1631, 0.8369, 0.4869]], "relaxed_in": "r²SCAN", "before_relaxation": {"source": "a calculated one from the Alexandria database", "space_group": "R-3m", "cell": {"a": 9.204, "c": 13.568}, "sites": [["La", "6c", 0, 0, 0.3412], ["Mg", "6c", 0, 0, 0.1029], ["Zn", "9d", 0.5, 0, 0.5], ["Zn", "18f", 0.2911, 0, 0], ["Zn", "18h", 0.1624, 0.8376, 0.4852]]}}, "notes_on_the_results": {"notes": ["The relaxed crystal is itself among the listed phases, one from Alexandria.", "No lower state came from starting with parallel spins.", "Its electrons could fill whole bands, but these overlap the next by at least 0.71 eV."]}, "run_times": {"relaxation_and_ground_state": ["The learned potential PET-MAD, first guess at the structure, which DFT may not use (19 atoms): 12 s on 4 vCPUs (Intel Xeon).", "r²SCAN single point, 2 runs (19 atoms): 14 s (108 k-points, light settings) and 17 s (32 k-points, spin-polarised) on 4 vCPUs (AMD EPYC).", "r²SCAN single point, 3 runs (19 atoms): from 9 s to 10 s (both of those: 108 k-points, spin-polarised, light settings) on 16 vCPUs (AMD EPYC), summing to 29 s.", "r²SCAN relaxation, 2 runs (19 atoms): 14 s (112 k-points, 5 steps) and 16 s (7×7×7 k-mesh, 4 steps) on 16 vCPUs (AMD EPYC).", "r²SCAN single point with band energies (19 atoms, 175 k-points, bands at 95 k-points): 18 s on 16 vCPUs (AMD EPYC).", "Together these used 23 vCPU-minutes."]}}